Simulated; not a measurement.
{"formula": "Zn2GaO2N", "space_group": "Cmc2_1", "property": "electronic permittivity and Born charges", "method": {"name": "HSE06 perturbation theory, with the ions held, on the structure from r²SCAN", "program": "dft", "known_error": "In our tests of HSE06 on 19 crystals without moments, the electronic permittivity was typically 2% from the measured one, and at worst 35% too low."}, "notes": ["Those differ slightly, which adds to the error of any difference between the runs, and can by itself fail a check.", "The indices and the reflectance, at normal incidence, hold well below the gap and above the vibrations, and the polarisability is by Clausius and Mossotti's relation. A single permittivity is a mean over directions, and the single index and the reflectance follow from the mean electronic permittivity. The principal indices are listed lowest first, and the birefringence is their spread.", "Tensors have x along a and y in the plane of a and b, and a Born tensor is that of the atom at its site's listed position, with a row for each direction of the field.", "The structure's stability wasn't tested in HSE06.", "The remaining notes are on the crystal's structure and ground state.", "The gap of an oxide of Zn, Cd, In or tetravalent Sn in r²SCAN is often half the real one."], "caution": "Some of these results are doubtful; see the notes after them.", "values": {"electronic_permittivity": 4.25, "refractive_index": 2.06, "principal_refractive_indices": [2.045, 2.056, 2.083], "birefringence": 0.037, "reflectance_below_the_gap": 0.12, "electronic_polarisability_Å3_per_formula_unit": 8.71, "electronic_permittivity_tensor": [[4.18, 0, 0], [0, 4.23, 0], [0, 0, 4.34]], "born_charges_e": [{"site": "Zn", "mean": 2.08, "tensor": [[2.12, 0.02, 0.01], [-0.09, 2.07, -0.02], [-0.03, 0.02, 2.06]]}, {"site": "Ga", "mean": 2.67, "tensor": [[2.45, 0, 0], [0, 2.67, 0], [0, 0.05, 2.9]]}, {"site": "O", "mean": -2.29, "tensor": [[-2.38, 0.14, -0.06], [0.25, -2.26, 0.04], [-0.09, 0.06, -2.23]]}, {"site": "N", "mean": -2.26, "tensor": [[-1.92, 0, 0], [0, -2.28, 0.08], [0, 0.09, -2.58]]}]}, "structure": {"cell": {"a": 9.607, "b": 5.59, "c": 5.229}, "sites": [["Zn", "8b", 0.1613, 0.1707, 0], ["Ga", "4a", 0, 0.3443, 0.4941], ["O", "8b", 0.1602, 0.1729, 0.6118], ["N", "4a", 0, 0.3433, 0.1331]], "relaxed_in": "r²SCAN", "starting_structure": "a calculated one from the Alexandria database"}, "ground_state": {"method": "r²SCAN", "program": "dft", "energy_above_hull_meV_per_atom": 18, "magnetic_order": "none"}, "notes_on_the_results": {"notes": ["The field's k-mesh was a little too coarse. So HSE06's response is corrected by two thirds of the change that r²SCAN shows from that mesh to a converged one, since HSE06's electronic permittivity changed by about that share in our tests. Uncorrected, the mean electronic permittivity is 4.16."]}, "run_times": {"this_property": ["HSE06 single point (12 atoms, 36 k-points): 12 s on 16 vCPUs (AMD EPYC).", "HSE06 DFPT permittivity and Born charges with their ground state (12 atoms, 36 k-points): 6.2 min on 16 vCPUs (AMD EPYC).", "r²SCAN DFPT permittivity and Born charges with their ground state (12 atoms, 36 k-points): 87 s on 4 vCPUs (AMD EPYC).", "r²SCAN DFPT permittivity and Born charges with their ground state (12 atoms, 5×5×5 k-mesh, 5×5×5 k-mesh for the density and further k-points of its own for the field's response): 55 s on 16 vCPUs (AMD EPYC).", "Together these used 2.0 vCPU-hours."]}}